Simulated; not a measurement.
{"formula": "Ba3Ru2IrO9", "space_group": "R-3m", "property": "Mössbauer parameters", "of": {"nucleus": "193Ir"}, "method": {"name": "r²SCAN", "program": "dft", "known_error": "These runs use the DFT code's usual PAW data, as the ground state did."}, "notes": ["The hyperfine field rests on the calculated magnetic order, leaves out its orbital and dipolar parts, which can be as large, and isn't given as a value. It has hardly been tested at this nucleus, and may be several times off.", "Spin–orbit coupling is left out, which can move the gradients at and beside Ir. In our tests it moved some heavy elements' by next to nothing, and Bi's in Bi₂Se₃ by over half.", "The gradients are those of the magnetic state, whose order, uneven filling of the orbitals or slight distortion can give a site a gradient or an asymmetry that the structure's symmetry forbids.", "The remaining notes are on the crystal's structure and ground state.", "Without a U, r²SCAN can turn an insulating oxide or halide with moments into a metal.", "The magnetic orders were compared without spin–orbit coupling, which is strong on Ru, and can change which is lowest.", "r²SCAN can give a metal moments that are too large, or that the real one lacks, and can choose the wrong order."], "caution": "The crystal's structure or ground state is in some doubt; see the notes after the results.", "values": {"sites": {"Ir": {"isomer_shift_mm_per_s": -0.92, "quadrupole_splitting_mm_per_s": 3.14, "Vzz_1e21_V_per_m2": 20.4, "asymmetry": 0, "Vzz_axis": "along c", "contact_hyperfine_field_T": null}}}, "structure": {"cell": {"a": 5.766, "c": 21.775}, "sites": [["Ba", "3a", 0, 0, 0], ["Ba", "6c", 0, 0, 0.2185], ["Ru", "6c", 0, 0, 0.383], ["Ir", "3b", 0, 0, 0.5], ["O", "9e", 0.5, 0, 0], ["O", "18h", 0.1564, 0.8436, 0.5593]], "relaxed_in": "r²SCAN", "starting_structure": "a calculated one, made by putting other elements into a structure from the Materials Project or the Crystallography Open Database and relaxing it with the learned potential PET-OMat"}, "ground_state": {"method": "r²SCAN", "program": "dft", "energy_above_hull_meV_per_atom": 0, "magnetic_order": "antiferromagnetic"}, "notes_on_the_results": {"notes": ["The parameters are for atoms at rest. Velocities are for the γ ray of 73 keV. The splitting has the sign of eQVzz, for the ground level's tabulated quadrupole moment Q of +751 mb (Stone, IAEA, INDC(NDS)-0833, 2021).", "At Ir the calculation gives a contact hyperfine field of zero.", "By Löwdin's projections in the DFT code, Ir's d orbitals hold 7.15 electrons, and dxy + dx²−y² − (dxz + dyz)/2 − dz² is +0.41, with z along the axis of Vzz. These counts move charge from anions to cations, so they compare only between sites with like neighbours, and to about 0.03 electron. A positive imbalance makes Vzz more positive, but uneven p orbitals, which aren't counted, often outweigh it.", "The isomer shift is against Ir metal, from the density at the nucleus by a straight line that is fitted to the measured shifts of 7 sites. So few sites make the known error itself unsure, and five of them are complex ions, which we calculated in salts of our own choice.", "The remaining notes are on the crystal's structure and ground state.", "The Ru ions lie on a symmetry axis and, by a rough count from the net moment, may have their d level partly filled, and no run started from a Jahn–Teller distortion that alternates from ion to ion. So r²SCAN could have missed a gap that needs such a distortion, or an order of the orbitals or charges."]}, "run_times": {"this_property": ["r²SCAN single point with electric field gradients (30 atoms, 338 k-points, spin-polarised): 61 s on 16 vCPUs (Intel Xeon).", "r²SCAN single point with electric field gradients on a coarser k-mesh as a check (30 atoms, 147 k-points, spin-polarised): 3.2 min on 4 vCPUs (Intel Xeon).", "r²SCAN single point (30 atoms, 392 k-points, spin-polarised): 95 s on 16 vCPUs (AMD EPYC).", "Together these used 54 vCPU-minutes."]}}